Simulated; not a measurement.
{"formula": "Ba3In2Ga4", "space_group": "P3m1", "property": "plasma frequency and Fermi velocity", "method": {"name": "r²SCAN", "program": "The DFT code and BoltzTraP2 26.3.1", "known_error": "In our tests on 28 metals, its plasma frequencies missed the measured ones by 13% in the median and were mostly too high, most of all in the magnets Fe and FeSn, at 1.7 and 2.6 times the measured."}, "notes": ["BoltzTraP2 interpolated the bands from 866 irreducible k-points. The sums over the Fermi surface are at 300 K, without spin–orbit coupling. The plasma frequency is Drude's, unscreened. All electrons are taken to have one mean free path λ, which isn't calculated. Correlations that make electrons heavier are left out.", "These are the figures of the magnetic order that is given, and can change much with that order."], "caution": "The crystal's structure or ground state is in some doubt; see the notes after the results.", "values": {"plasma_frequency_eV": 2.28, "rms_fermi_velocity_1e5_m_per_s": 4.05, "resistivity_times_mean_free_path_1e-16_ohm_m2": 43.4, "lowest_plasma_frequency_eV": 0.89, "highest_plasma_frequency_eV": 2.72, "resistivity_times_mean_free_path_along_best_axis_1e-16_ohm_m2": 31.2, "resistivity_times_mean_free_path_along_worst_axis_1e-16_ohm_m2": 197, "spin_polarisation_of_current_percent": 2}, "structure": {"cell": {"a": 4.608, "c": 30.819}, "sites": [["Ba", "1a", 0, 0, 0], ["Ba", "1a", 0, 0, 0.1597], ["Ba", "1a", 0, 0, 0.3302], ["Ba", "1a", 0, 0, 0.49], ["Ba", "1a", 0, 0, 0.6602], ["Ba", "1a", 0, 0, 0.8196], ["In", "1b", "1/3", "2/3", 0.245], ["In", "1b", "1/3", "2/3", 0.5751], ["In", "1b", "1/3", "2/3", 0.9019], ["In", "1c", "2/3", "1/3", 0.9177], ["Ga", "1b", "1/3", "2/3", 0.0798], ["Ga", "1b", "1/3", "2/3", 0.4101], ["Ga", "1b", "1/3", "2/3", 0.7409], ["Ga", "1c", "2/3", "1/3", 0.0785], ["Ga", "1c", "2/3", "1/3", 0.245], ["Ga", "1c", "2/3", "1/3", 0.41], ["Ga", "1c", "2/3", "1/3", 0.5752], ["Ga", "1c", "2/3", "1/3", 0.7399]], "relaxed_in": "r²SCAN", "starting_structure": "a calculated one from the Alexandria database"}, "ground_state": {"method": "r²SCAN", "program": "dft", "energy_above_hull_meV_per_atom": 52, "magnetic_order": "ferrimagnetic"}, "notes_on_the_results": {"notes": ["The plasma frequency is 2.72 eV in the ab plane and 0.89 along c, with a root mean square of 2.28.", "The resistivity times λ is 31.2 × 10⁻¹⁶ Ω m² in the ab plane and 197 along c, with a harmonic mean of 43.4.", "The mean plasma frequency is 1.63 eV for the majority spin and 1.60 eV for the minority spin, which add in squares. In these sums the two spins have 0.19 and 0.19 states per eV and atom, with root-mean-square velocities of 4.10 and 4.00 × 10⁵ m/s. With one relaxation time, the current's spin polarisation is 2%, in favour of the majority spin.", "The remaining notes are on the crystal's structure and ground state.", "DFT often gives a metal weak moments that the real one lacks, so this one's may not be real."]}, "run_times": {"this_property": ["r²SCAN single point with band energies, 10 runs (18 atoms, 225 k-points, spin-polarised): from 80 s (bands at 54 k-points) to 10 min (bands at 433 k-points) on 16 vCPUs, summing to 48 min.", "BoltzTraP2, band interpolation and Boltzmann transport, 5 runs (18 atoms, 36 bands): from 5 s (27 irreducible k-points) to 19 s (866 irreducible k-points) on 4 vCPUs (Intel Xeon), summing to 45 s.", "Together these used 13 vCPU-hours."]}}